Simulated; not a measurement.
{"material": "amorphous SiO₂/largely crystalline HfO₂ with an oxide layer of Tc, at 10.9×10¹⁴ cations/cm²", "family": "thinner and thicker dipole layers between amorphous silica and largely crystalline hafnia", "design": {"dopant": "Tc", "codopant": null, "share": 50, "cations": 12}, "added_cations_1e14_per_cm2": {"Tc": 10.88}, "method": "Learned potentials made this structure. NEP89 quenched the two films, and PET-MAD relaxed them, and then, with every mass set to 25 u, melted the middle of the stack at 5000 K, held it at 3200 K for 4.5 ps, cooled it to 1400 K in 9 ps and then to 100 K, and relaxed it. r²SCAN at 500 eV (PAW, Γ point, dipole correction) then relaxed it for up to 12 steps, towards 0.12 eV/Å. Atoms tagged 0 stayed where the potentials put them, and those tagged 2 moved as one body. The undoped stacks' and crystalline oxides' values were calculated beforehand in the DFT code, with the same PAW files. A threshold shift is the vacuum step of a blank, which is the same stack with a layer of HfO₂, less this stack's. In trials with Tc alone, at eight cations a cell, no chain of bonds joined the silica to the hafnia in 8 of 11 cells. The shift of such a cell is that of two separate faces with the oxide between them, and not of a bonded gate stack. The blank's layer has as many cations as this one. What HSE06 adds to the blank is taken from a blank with eight. No cell was tested for whether bonds still join the silica to the hafnia.", "check_against_measurements": "At this dose the method failed its check. With La, Al and Y, mean shifts from the blank were 0.37 V off, where predicting no shift gives 0.29, though the three came out in the measured order. From the stack with no layer, which wasn't the check's zero, they were 0.20 V off. The measured values were interpolated or scaled from other doses, and the other elements and quantities are unchecked at this one. No measured shift was compared for Tc.", "limits": "There is no silicon channel, gate metal or fixed charge, and the layer was put at the interface by hand. The potentials have no explicit long-range electrostatics. PET-MAD's energies favour large dipoles more than r²SCAN's do, so it probably exaggerates differences between layers. The slab's free faces can set its gap. The melt's height is fixed by an assumed volume for each oxide, which the added thickness mostly repeats.", "note": "This is one small glass. Its step scatters from glass to glass by 0.6 to 1.2 V, depending on the layer, so only the mean of many is a prediction. A state's shares are as the DFT code divides it among the atoms, and another division would give other shares.", "zero_of_the_shifts": "The blank only adds HfO₂ to HfO₂, which should shift nothing, yet its vacuum step lies 0.41 ± 0.05 V from that of the stack with no layer, for an unknown cause. So the zero of these shifts is unsure by about that much, and those from the blank were mostly more negative than the measured ones.", "left_out_of_the_mean_because": "the gap was under 0.2 eV", "r2SCAN": {"vacuum_step_hafnia_less_silica_eV": -1.368, "slab_gap_eV": 0.154, "highest_filled_state_shares": {"O": 0.47, "Si": 0.0, "Hf": 0.0, "Tc": 0.53}, "lowest_empty_state_shares": {"O": 0.49, "Si": 0.0, "Hf": 0.01, "Tc": 0.5}, "threshold_shift_V": -0.436, "largest_force_left_eV_per_angstrom": 0.282, "dopants": {"Tc": {"effective_coordination_number": 3.85, "oxygen_bond_angstrom": 1.724, "share_of_its_oxygens_on_Si": 0.04, "share_of_its_oxygens_on_Hf": 0.18}}, "Si_O_Si_bridges": 47, "oxygens_on_one_Si": 2, "O_O_bonds": 1}, "structure_from_the_learned_potentials": {"cell_angstrom": [10.5, 10.5, 35.0], "elements": "O O Si O O O O O O Si Si O Si Si Si O O O Si O O O Si O O O Si Si O O Si O O O Si O Si O O Si O O O O O Si O Si O Si Si O O Si Si Si O O O O O Si O O O O Si Si O O O O Hf Hf O Hf O O Hf O Hf O O Hf Hf O Hf O Hf O O O O O O Hf O O O O O Hf O Hf O O Hf Hf O O Hf O O O O O O O O O Hf O O O O Hf O O Hf Hf Hf O O Hf O Hf Hf O O O O O Hf O O O Tc O O O O O O O O O O Tc O O O O Tc O Tc O O O O O O O O O O O O O Tc O O O O O Tc O O Tc O Tc O O Tc Tc Tc Tc O O", "tags": "100001000111110101000100000111101001000111011101100111001001000100101010111212121111222121222211111122111121212122212122121122121111222222221122111111111111111111111111111111111111111111111111111111", "positions_angstrom": [[5.458, 4.211, 10.017], [2.27, 1.735, 8.218], [4.449, 5.534, 6.021], [8.019, 7.15, 5.028], [8.524, 3.012, 6.253], [10.072, 5.431, 10.179], [5.318, 6.712, 5.28], [0.569, 9.319, 8.468], [6.514, 10.289, 7.518], [2.947, 0.788, 9.329], [2.128, 8.083, 11.615], [5.797, 8.524, 9.52], [0.59, 2.994, 12.46], [2.107, 0.501, 12.126], [6.81, 8.898, 8.336], [9.858, 3.395, 13.453], [5.598, 1.404, 5.655], [8.325, 9.052, 8.962], [6.651, 0.181, 5.92], [6.735, 7.722, 7.226], [9.37, 0.597, 7.672], [3.647, 0.946, 12.465], [8.494, 4.187, 7.365], [1.124, 5.967, 8.144], [9.398, 8.479, 6.719], [2.342, 7.92, 6.997], [1.857, 1.486, 6.631], [9.55, 3.882, 10.012], [4.372, 1.218, 9.953], [2.015, 3.472, 17.81], [6.544, 3.662, 11.126], [7.057, 4.287, 8.066], [4.133, 5.25, 12.356], [2.818, 5.676, 5.927], [5.484, 4.293, 8.41], [1.77, 4.082, 12.72], [4.62, 2.615, 6.153], [8.17, 0.663, 5.484], [8.886, 5.684, 6.949], [5.233, 8.576, 11.03], [1.727, 9.44, 12.415], [5.84, 7.348, 11.899], [1.88, 10.378, 6.399], [3.627, 8.351, 11.039], [0.054, 2.994, 10.929], [1.008, 6.096, 9.756], [4.791, 5.529, 7.616], [2.558, 5.328, 12.066], [5.645, 10.043, 11.612], [1.972, 9.331, 7.632], [1.638, 6.504, 6.677], [8.051, 3.56, 10.547], [1.1, 1.515, 12.876], [5.564, 5.948, 12.657], [9.27, 1.555, 6.349], [6.573, 7.714, 5.606], [1.16, 7.607, 10.377], [0.367, 1.914, 6.072], [4.869, 4.063, 5.421], [5.998, 2.23, 11.7], [4.868, 2.918, 7.755], [9.285, 6.987, 6.067], [3.149, 9.836, 8.624], [6.639, 4.81, 12.261], [9.59, 3.572, 8.393], [6.321, 9.27, 5.134], [4.948, 1.01, 11.466], [9.541, 9.507, 7.975], [1.887, 0.701, 10.538], [3.066, 2.214, 5.833], [2.233, 5.272, 10.464], [0.346, 6.641, 5.675], [6.614, 1.614, 24.595], [8.412, 4.079, 25.864], [10.065, 0.272, 26.273], [3.134, 0.598, 28.435], [6.938, 6.233, 22.387], [8.384, 9.69, 27.956], [4.936, 9.502, 25.904], [6.632, 7.285, 29.969], [9.955, 1.406, 24.536], [6.514, 8.245, 25.948], [10.163, 5.528, 26.316], [6.775, 6.697, 24.58], [10.133, 5.846, 28.446], [3.13, 4.471, 29.919], [8.387, 3.181, 29.542], [3.003, 9.572, 20.123], [4.885, 8.432, 29.54], [10.13, 8.284, 26.161], [1.385, 6.962, 28.153], [4.882, 1.716, 28.149], [4.884, 6.964, 28.151], [3.132, 9.722, 29.903], [10.155, 1.392, 22.474], [8.358, 9.365, 25.849], [5.063, 7.045, 20.584], [3.177, 0.301, 26.297], [6.652, 0.339, 26.304], [4.939, 0.273, 24.366], [10.132, 7.284, 29.969], [3.134, 5.845, 28.446], [7.589, 8.547, 21.322], [1.428, 4.176, 25.881], [6.589, 3.046, 26.077], [8.426, 7.95, 24.348], [6.633, 5.848, 28.443], [3.257, 1.494, 24.568], [10.138, 2.031, 29.962], [8.344, 2.7, 24.345], [8.384, 8.435, 29.541], [3.106, 3.014, 26.022], [8.389, 4.44, 27.963], [1.388, 1.715, 28.144], [1.379, 9.687, 27.955], [10.293, 2.98, 25.836], [6.636, 9.727, 29.912], [2.29, 6.719, 19.929], [4.889, 9.688, 27.956], [10.138, 4.474, 29.92], [1.372, 9.427, 25.817], [3.134, 2.028, 29.969], [6.676, 5.53, 26.293], [1.292, 5.445, 24.275], [4.879, 4.438, 27.963], [4.883, 3.181, 29.544], [4.027, 7.139, 17.896], [6.634, 4.474, 29.914], [2.949, 6.747, 24.368], [4.872, 4.229, 25.801], [10.099, 6.825, 24.682], [3.04, 5.608, 26.214], [8.382, 6.964, 28.152], [10.136, 0.596, 28.436], [6.634, 2.034, 29.965], [1.384, 8.431, 29.54], [6.634, 0.599, 28.437], [3.136, 7.282, 29.972], [10.133, 9.725, 29.911], [8.385, 1.715, 28.149], [1.37, 0.458, 24.493], [3.333, 8.318, 25.626], [1.386, 3.18, 29.542], [1.384, 4.436, 27.961], [1.069, 1.37, 19.954], [5.882, 10.438, 16.954], [10.182, 0.905, 20.765], [3.194, 8.308, 22.628], [6.244, 5.422, 17.026], [1.251, 7.985, 24.327], [8.305, 0.204, 24.345], [9.866, 6.544, 22.474], [5.241, 9.766, 21.286], [0.208, 9.693, 15.198], [3.986, 4.627, 19.208], [3.846, 1.731, 19.49], [6.783, 1.64, 22.323], [6.992, 9.215, 17.248], [8.532, 5.187, 15.299], [9.508, 2.792, 16.273], [6.558, 0.931, 19.679], [5.733, 8.207, 23.387], [10.419, 9.313, 16.809], [6.612, 8.44, 18.705], [5.973, 8.301, 21.646], [8.596, 3.996, 21.984], [8.715, 9.898, 17.296], [0.723, 4.798, 15.563], [0.772, 4.361, 21.454], [3.125, 0.71, 22.464], [5.696, 6.235, 14.257], [5.169, 2.862, 17.378], [8.42, 5.428, 24.398], [0.898, 9.732, 21.78], [1.064, 10.073, 17.773], [2.098, 6.798, 12.624], [3.159, 3.203, 21.479], [9.44, 10.021, 20.171], [9.773, 4.053, 15.188], [4.882, 2.822, 24.247], [6.161, 3.527, 14.975], [8.534, 5.952, 20.125], [0.025, 7.648, 17.02], [4.874, 5.817, 24.454], [8.524, 5.672, 21.772], [6.359, 3.56, 20.284], [8.915, 2.148, 20.21], [2.612, 9.702, 21.751], [3.854, 4.752, 15.847], [7.139, 2.128, 20.694], [3.061, 5.649, 22.476], [1.831, 3.015, 23.808], [3.761, 2.884, 18.296], [5.511, 4.951, 15.583], [3.836, 6.4, 19.38], [2.141, 4.153, 22.397], [2.431, 2.253, 17.163], [6.927, 8.104, 15.994]]}, "structure_after_r2SCAN": {"cell_angstrom": [10.5, 10.5, 35.0], "elements": "O O Si O O O O O O Si Si O Si Si Si O O O Si O O O Si O O O Si Si O O Si O O O Si O Si O O Si O O O O O Si O Si O Si Si O O Si Si Si O O O O O Si O O O O Si Si O O O O Hf Hf O Hf O O Hf O Hf O O Hf Hf O Hf O Hf O O O O O O Hf O O O O O Hf O Hf O O Hf Hf O O Hf O O O O O O O O O Hf O O O O Hf O O Hf Hf Hf O O Hf O Hf Hf O O O O O Hf O O O Tc O O O O O O O O O O Tc O O O O Tc O Tc O O O O O O O O O O O O O Tc O O O O O Tc O O Tc O Tc O O Tc Tc Tc Tc O O", "tags": "100001000111110101000100000111101001000111011101100111001001000100101010111212121111222121222211111122111121212122212122121122121111222222221122111111111111111111111111111111111111111111111111111111", "positions_angstrom": [[5.451, 4.222, 10.018], [2.27, 1.735, 8.218], [4.449, 5.534, 6.021], [8.019, 7.15, 5.028], [8.524, 3.012, 6.253], [10.056, 5.438, 10.17], [5.318, 6.712, 5.28], [0.569, 9.319, 8.468], [6.514, 10.289, 7.518], [2.945, 0.787, 9.33], [2.117, 8.089, 11.608], [5.804, 8.51, 9.523], [0.553, 2.994, 12.487], [2.097, 0.506, 12.12], [6.81, 8.898, 8.336], [9.81, 3.346, 13.485], [5.598, 1.404, 5.655], [8.325, 9.052, 8.957], [6.651, 0.181, 5.92], [6.735, 7.722, 7.226], [9.37, 0.597, 7.672], [3.639, 0.945, 12.456], [8.494, 4.187, 7.365], [1.124, 5.967, 8.144], [9.398, 8.479, 6.719], [2.342, 7.92, 6.997], [1.857, 1.486, 6.631], [9.535, 3.887, 10.016], [4.369, 1.213, 9.954], [1.548, 4.106, 18.328], [6.525, 3.667, 11.135], [7.057, 4.287, 8.066], [4.094, 5.214, 12.374], [2.818, 5.676, 5.927], [5.484, 4.293, 8.41], [1.709, 4.104, 12.745], [4.62, 2.615, 6.153], [8.17, 0.663, 5.484], [8.886, 5.684, 6.949], [5.216, 8.557, 11.028], [1.719, 9.445, 12.41], [5.789, 7.317, 11.904], [1.88, 10.378, 6.399], [3.607, 8.363, 11.016], [0.027, 3.002, 10.95], [0.996, 6.096, 9.756], [4.791, 5.529, 7.616], [2.524, 5.326, 12.076], [5.629, 10.026, 11.608], [1.972, 9.331, 7.632], [1.638, 6.504, 6.677], [8.034, 3.585, 10.553], [1.096, 1.521, 12.876], [5.518, 5.927, 12.692], [9.27, 1.555, 6.349], [6.573, 7.714, 5.606], [1.146, 7.606, 10.374], [0.367, 1.914, 6.072], [4.869, 4.063, 5.421], [5.991, 2.224, 11.697], [4.868, 2.918, 7.755], [9.285, 6.987, 6.067], [3.149, 9.836, 8.624], [6.597, 4.79, 12.297], [9.59, 3.572, 8.393], [6.321, 9.27, 5.134], [4.944, 1.0, 11.465], [9.541, 9.507, 7.975], [1.881, 0.705, 10.533], [3.066, 2.214, 5.833], [2.208, 5.262, 10.472], [0.346, 6.641, 5.675], [5.773, 0.771, 25.548], [7.586, 3.235, 26.795], [9.235, -0.579, 27.208], [2.299, -0.296, 29.391], [6.08, 5.632, 23.392], [7.548, 8.795, 28.912], [4.119, 8.618, 26.818], [5.797, 6.39, 30.925], [9.098, 0.548, 25.431], [5.713, 7.376, 27.022], [9.322, 4.661, 27.271], [5.91, 5.879, 25.605], [9.298, 4.951, 29.402], [2.294, 3.577, 30.876], [7.552, 2.286, 30.498], [2.464, 8.939, 20.922], [4.05, 7.538, 30.496], [9.31, 7.434, 27.117], [0.55, 6.067, 29.11], [4.047, 0.822, 29.105], [4.049, 6.069, 29.107], [2.296, 8.828, 30.859], [9.27, 0.57, 23.364], [7.528, 8.522, 26.816], [4.205, 6.651, 21.576], [2.332, -0.569, 27.244], [5.811, -0.535, 27.253], [4.08, -0.544, 25.334], [9.297, 6.389, 30.925], [2.298, 4.95, 29.402], [6.61, 8.044, 22.372], [0.58, 3.316, 26.826], [5.77, 2.178, 27.042], [7.571, 7.119, 25.339], [5.798, 4.954, 29.399], [2.418, 0.662, 25.518], [9.302, 1.137, 30.919], [7.506, 1.862, 25.29], [7.548, 7.541, 30.497], [2.25, 2.149, 26.986], [7.553, 3.546, 28.919], [0.552, 0.821, 29.1], [0.544, 8.793, 28.912], [9.483, 2.125, 26.724], [5.801, 8.833, 30.868], [1.343, 6.213, 20.852], [4.054, 8.794, 28.913], [9.303, 3.579, 30.876], [0.548, 8.596, 26.758], [2.298, 1.134, 30.925], [5.849, 4.647, 27.269], [0.458, 4.624, 25.247], [4.044, 3.543, 28.92], [4.048, 2.286, 30.5], [3.156, 6.799, 18.754], [5.799, 3.58, 30.87], [2.134, 5.879, 25.412], [4.05, 3.339, 26.773], [9.268, 5.997, 25.643], [2.194, 4.743, 27.192], [7.547, 6.07, 29.108], [9.3, -0.298, 29.392], [5.798, 1.14, 30.921], [0.549, 7.537, 30.497], [5.798, -0.296, 29.394], [2.301, 6.387, 30.928], [9.298, 8.831, 30.867], [7.55, 0.821, 29.106], [0.538, -0.375, 25.408], [2.48, 7.452, 26.655], [0.551, 2.286, 30.498], [0.549, 3.542, 28.917], [0.032, 0.882, 20.75], [4.436, 10.446, 17.992], [9.414, 0.019, 21.649], [2.192, 7.665, 23.452], [6.202, 5.637, 17.122], [0.446, 7.149, 25.289], [7.459, -0.647, 25.292], [9.016, 5.826, 23.439], [4.226, 9.122, 22.718], [-1.429, 9.826, 15.497], [3.404, 4.388, 20.168], [2.884, 1.68, 19.809], [5.89, 0.873, 23.328], [5.573, 9.217, 17.878], [8.271, 5.307, 14.952], [9.043, 3.016, 16.262], [5.405, 0.137, 20.722], [4.666, 7.369, 24.635], [8.956, 9.395, 17.115], [5.493, 8.196, 19.214], [5.074, 7.616, 22.852], [7.718, 3.36, 22.876], [7.292, 9.945, 17.782], [0.394, 4.931, 15.624], [-0.065, 3.639, 22.458], [2.281, 0.091, 23.355], [5.611, 6.245, 14.284], [4.555, 3.061, 18.054], [7.57, 4.61, 25.355], [0.187, 9.178, 22.348], [-0.32, 10.146, 17.978], [2.09, 6.807, 12.615], [2.338, 2.509, 22.279], [8.618, 9.287, 20.823], [9.494, 4.164, 15.128], [4.049, 1.986, 25.222], [5.83, 3.574, 15.322], [7.633, 5.387, 21.087], [-1.4, 7.729, 17.259], [4.042, 4.919, 25.462], [7.642, 5.03, 22.714], [5.482, 2.781, 21.273], [7.887, 1.246, 21.225], [1.959, 9.086, 22.528], [3.714, 5.121, 16.092], [6.155, 1.296, 21.665], [2.26, 4.908, 23.473], [1.099, 2.253, 24.696], [3.074, 3.034, 18.847], [5.364, 5.13, 15.759], [2.919, 6.173, 20.283], [1.365, 3.398, 23.291], [1.753, 2.948, 17.527], [5.254, 8.341, 16.477]]}, "run_times": ["melt and quench of 2 cells with the learned potential PET-MAD, 64 runs (198 atoms): 2,517 to 8,341 s each on 4 vCPUs (AMD EPYC, Intel Xeon).", "r²SCAN relaxation, 91 runs (198 atoms): 390 to 1,770 s each on 16 vCPUs (AMD EPYC, Intel Xeon).", "HSE06 single point (198 atoms): 1,706 s on 16 vCPUs (AMD EPYC).", "r²SCAN relaxation, 2 runs (198 atoms): 1,779 to 1,845 s each on 16 vCPUs (AMD EPYC, Intel Xeon)."]}